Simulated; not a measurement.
{"series": "Gases splitting across Al–O in amorphous Zr₂Al₂O₇", "what_changes": "the gas", "about": "These values are gathered from the members' own records, and the series may have further members that aren't given here. A pair of members is compared in the methods that have both. The methods disagree on it if two put it in opposite orders, each by more than any stated margin, and it's otherwise too close to tell if one is within that margin. Signs are counted likewise. A percentage is null where the mean size is within the margin. Agreement between methods doesn't show that they're right.", "quantities": [{"quantity": "the lowest top over the free gas, in eV", "methods_and_checks": ["Plane-wave PAW DFT in VASP 6.6.1, at Γ, in periodic amorphous cells with no surface, which a learned potential quenched or annealed and DFT relaxed. The learned potential PET-MAD searched the bonds, and r²SCAN+rVV10 repeated a few. The other methods are single points at its structures. A molecule H–Y splits across a bond M–X, to give M–Y and X–H. It reacts, with no second one to help it, and energies have no zero-point term. A top is a path's highest saddle, and its barrier counts from the lowest minimum found before it, inside the film. A lowest value is among the few bonds that DFT repeated, and a typical one is a mean over about three near the potential's median. Energies over the free gas include the strain of making room in a cell of fixed volume, which a surface would spare, and which can outweigh the bonds' own energies in a dense film or for a large molecule. At a metal, Y usually ends among several cations, of which M is only one and needn't be the nearest, so a film's different bonds can give much the same products. In a silicate X may have no second Si, so that the reaction there cuts no bridge between two Si. These reactions missed our thin check against measurements: the lowest energies of reaction were about 1.1 eV (530%) too low, the measured ones lay between our lowest and typical ones, and one of three orders was wrong. In small molecules all four functionals put such tops about 0.2 eV (15%) under CCSD(T)'s, so their agreement doesn't bound the error. A typical value is also unsure by about 0.2 eV (11 to 27%), from the choice of bonds. In films with a metal, a harder search moved values by up to 0.4 eV (about half their size), and a large molecule's typical ones by far more."], "members": [{"member": "H₂", "r²SCAN+rVV10": 1.26, "r²SCAN": 1.38, "rev-vdW-DF2": 1.31, "PBE0-D3(BJ)": 1.12}, {"member": "NH₃", "note": "M and X stay bonded.", "r²SCAN+rVV10": 0.98, "r²SCAN": 1.32, "rev-vdW-DF2": 1.17, "PBE0-D3(BJ)": 0.86}, {"member": "H₂O", "note": "Of the 6 bonds studied, the molecule falls apart with no barrier once it's put there at 2. The lowest start with no barrier lies about 0.1 eV over the free gas, in r²SCAN+rVV10."}, {"member": "HF", "note": "Of the 7 bonds studied, the molecule falls apart with no barrier once it's put there at 4, splits at another bond first at 2 and falls apart from a start with the bond already open at 1. The lowest start from which it falls apart lies about 0.2 eV over the free gas, in r²SCAN+rVV10. By the potential, the molecule splits at another bond first at 9 of 24 random bonds, so it may have easier ways to react."}, {"member": "HCl", "note": "Of the 7 bonds studied, the molecule falls apart from a start with the bond already open at 1, falls apart with no barrier once it's put there at 4 and splits at another bond first at 2. The lowest start from which it falls apart lies about 0.9 eV over the free gas, in r²SCAN+rVV10. By the potential, the molecule splits at another bond first at 6 of 24 random bonds, so it may have easier ways to react."}], "agreement": {"margin": 0.1, "all methods": {"on_each_member's_sign": {"agree": 2, "disagree": 0}, "on_each_pair's_order": {"agree": 0, "disagree": 0, "too_close_to_tell": 1}}, "r²SCAN against r²SCAN+rVV10": {"on_each_member's_sign": {"agree": 2, "disagree": 0}, "on_each_pair's_order": {"agree": 0, "disagree": 0, "too_close_to_tell": 1}, "mean_difference": 0.23, "mean_absolute_difference_as_percent_of_the_mean_size": 20.5, "mean_absolute_difference_in_changes_between_members_as_percent_of_their_mean_size": 78.6}, "rev-vdW-DF2 against r²SCAN+rVV10": {"on_each_member's_sign": {"agree": 2, "disagree": 0}, "on_each_pair's_order": {"agree": 1, "disagree": 0}, "mean_difference": 0.12, "mean_absolute_difference_as_percent_of_the_mean_size": 10.7, "mean_absolute_difference_in_changes_between_members_as_percent_of_their_mean_size": 50.0}, "PBE0-D3(BJ) against r²SCAN+rVV10": {"on_each_member's_sign": {"agree": 2, "disagree": 0}, "on_each_pair's_order": {"agree": 1, "disagree": 0}, "mean_difference": -0.13, "mean_absolute_difference_as_percent_of_the_mean_size": 11.6, "mean_absolute_difference_in_changes_between_members_as_percent_of_their_mean_size": 7.1}}}, {"quantity": "the barrier at the bond with the lowest top, in eV", "methods_and_checks": ["Plane-wave PAW DFT in VASP 6.6.1, at Γ, in periodic amorphous cells with no surface, which a learned potential quenched or annealed and DFT relaxed. The learned potential PET-MAD searched the bonds, and r²SCAN+rVV10 repeated a few. The other methods are single points at its structures. A molecule H–Y splits across a bond M–X, to give M–Y and X–H. It reacts, with no second one to help it, and energies have no zero-point term. A top is a path's highest saddle, and its barrier counts from the lowest minimum found before it, inside the film. A lowest value is among the few bonds that DFT repeated, and a typical one is a mean over about three near the potential's median. Energies over the free gas include the strain of making room in a cell of fixed volume, which a surface would spare, and which can outweigh the bonds' own energies in a dense film or for a large molecule. At a metal, Y usually ends among several cations, of which M is only one and needn't be the nearest, so a film's different bonds can give much the same products. In a silicate X may have no second Si, so that the reaction there cuts no bridge between two Si. These reactions missed our thin check against measurements: the lowest energies of reaction were about 1.1 eV (530%) too low, the measured ones lay between our lowest and typical ones, and one of three orders was wrong. In small molecules all four functionals put such tops about 0.2 eV (15%) under CCSD(T)'s, so their agreement doesn't bound the error. A typical value is also unsure by about 0.2 eV (11 to 27%), from the choice of bonds. In films with a metal, a harder search moved values by up to 0.4 eV (about half their size), and a large molecule's typical ones by far more."], "members": [{"member": "H₂", "r²SCAN+rVV10": 0.33, "r²SCAN": 0.33, "rev-vdW-DF2": 0.29, "PBE0-D3(BJ)": 0.33}, {"member": "NH₃", "note": "M and X stay bonded.", "r²SCAN+rVV10": 1.31, "r²SCAN": 1.3, "rev-vdW-DF2": 1.28, "PBE0-D3(BJ)": 1.29}, {"member": "H₂O", "note": "Of the 6 bonds studied, the molecule falls apart with no barrier once it's put there at 2."}, {"member": "HF", "note": "Of the 7 bonds studied, the molecule falls apart with no barrier once it's put there at 4, splits at another bond first at 2 and falls apart from a start with the bond already open at 1. By the potential, the molecule splits at another bond first at 9 of 24 random bonds, so it may have easier ways to react."}, {"member": "HCl", "note": "Of the 7 bonds studied, the molecule falls apart from a start with the bond already open at 1, falls apart with no barrier once it's put there at 4 and splits at another bond first at 2. By the potential, the molecule splits at another bond first at 6 of 24 random bonds, so it may have easier ways to react."}], "agreement": {"margin": 0.1, "all methods": {"on_each_member's_sign": {"agree": 2, "disagree": 0}, "on_each_pair's_order": {"agree": 1, "disagree": 0}}, "r²SCAN against r²SCAN+rVV10": {"on_each_member's_sign": {"agree": 2, "disagree": 0}, "on_each_pair's_order": {"agree": 1, "disagree": 0}, "mean_difference": -0.005, "mean_absolute_difference_as_percent_of_the_mean_size": 0.6, "mean_absolute_difference_in_changes_between_members_as_percent_of_their_mean_size": 1.0}, "rev-vdW-DF2 against r²SCAN+rVV10": {"on_each_member's_sign": {"agree": 2, "disagree": 0}, "on_each_pair's_order": {"agree": 1, "disagree": 0}, "mean_difference": -0.035, "mean_absolute_difference_as_percent_of_the_mean_size": 4.3, "mean_absolute_difference_in_changes_between_members_as_percent_of_their_mean_size": 1.0}, "PBE0-D3(BJ) against r²SCAN+rVV10": {"on_each_member's_sign": {"agree": 2, "disagree": 0}, "on_each_pair's_order": {"agree": 1, "disagree": 0}, "mean_difference": -0.01, "mean_absolute_difference_as_percent_of_the_mean_size": 1.2, "mean_absolute_difference_in_changes_between_members_as_percent_of_their_mean_size": 2.0}}}, {"quantity": "the lowest energy of reaction, in eV", "methods_and_checks": ["Plane-wave PAW DFT in VASP 6.6.1, at Γ, in periodic amorphous cells with no surface, which a learned potential quenched or annealed and DFT relaxed. The learned potential PET-MAD searched the bonds, and r²SCAN+rVV10 repeated a few. The other methods are single points at its structures. A molecule H–Y splits across a bond M–X, to give M–Y and X–H. It reacts, with no second one to help it, and energies have no zero-point term. A top is a path's highest saddle, and its barrier counts from the lowest minimum found before it, inside the film. A lowest value is among the few bonds that DFT repeated, and a typical one is a mean over about three near the potential's median. Energies over the free gas include the strain of making room in a cell of fixed volume, which a surface would spare, and which can outweigh the bonds' own energies in a dense film or for a large molecule. At a metal, Y usually ends among several cations, of which M is only one and needn't be the nearest, so a film's different bonds can give much the same products. In a silicate X may have no second Si, so that the reaction there cuts no bridge between two Si. These reactions missed our thin check against measurements: the lowest energies of reaction were about 1.1 eV (530%) too low, the measured ones lay between our lowest and typical ones, and one of three orders was wrong. In small molecules all four functionals put such tops about 0.2 eV (15%) under CCSD(T)'s, so their agreement doesn't bound the error. A typical value is also unsure by about 0.2 eV (11 to 27%), from the choice of bonds. In films with a metal, a harder search moved values by up to 0.4 eV (about half their size), and a large molecule's typical ones by far more."], "members": [{"member": "H₂", "r²SCAN+rVV10": 0.77, "r²SCAN": 0.89, "rev-vdW-DF2": 0.9, "PBE0-D3(BJ)": 0.55}, {"member": "NH₃", "note": "M and X stay bonded.", "r²SCAN+rVV10": 0.11, "r²SCAN": 0.44, "rev-vdW-DF2": 0.4, "PBE0-D3(BJ)": -0.14}, {"member": "H₂O", "note": "M and X stay bonded.", "r²SCAN+rVV10": -0.86, "r²SCAN": -0.6, "rev-vdW-DF2": -0.53, "PBE0-D3(BJ)": -0.94}, {"member": "HF", "note": "M and X stay bonded.", "r²SCAN+rVV10": -1.34, "r²SCAN": -1.14, "rev-vdW-DF2": -1.05, "PBE0-D3(BJ)": -1.17}, {"member": "HCl", "note": "M and X stay bonded.", "r²SCAN+rVV10": -0.12, "r²SCAN": 0.27, "rev-vdW-DF2": 0.15, "PBE0-D3(BJ)": -0.32}], "agreement": {"margin": 0.1, "all methods": {"on_each_member's_sign": {"agree": 3, "disagree": 2}, "on_each_pair's_order": {"agree": 10, "disagree": 0}}, "r²SCAN against r²SCAN+rVV10": {"on_each_member's_sign": {"agree": 4, "disagree": 1}, "on_each_pair's_order": {"agree": 10, "disagree": 0}, "mean_difference": 0.26, "mean_absolute_difference_as_percent_of_the_mean_size": 40.6, "mean_absolute_difference_in_changes_between_members_as_percent_of_their_mean_size": 12.9}, "rev-vdW-DF2 against r²SCAN+rVV10": {"on_each_member's_sign": {"agree": 4, "disagree": 1}, "on_each_pair's_order": {"agree": 10, "disagree": 0}, "mean_difference": 0.262, "mean_absolute_difference_as_percent_of_the_mean_size": 40.9, "mean_absolute_difference_in_changes_between_members_as_percent_of_their_mean_size": 8.1}, "PBE0-D3(BJ) against r²SCAN+rVV10": {"on_each_member's_sign": {"agree": 4, "disagree": 1}, "on_each_pair's_order": {"agree": 10, "disagree": 0}, "mean_difference": -0.116, "mean_absolute_difference_as_percent_of_the_mean_size": 28.8, "mean_absolute_difference_in_changes_between_members_as_percent_of_their_mean_size": 18.9}}}, {"quantity": "a typical top over the free gas, in eV", "methods_and_checks": ["Plane-wave PAW DFT in VASP 6.6.1, at Γ, in periodic amorphous cells with no surface, which a learned potential quenched or annealed and DFT relaxed. The learned potential PET-MAD searched the bonds, and r²SCAN+rVV10 repeated a few. The other methods are single points at its structures. A molecule H–Y splits across a bond M–X, to give M–Y and X–H. It reacts, with no second one to help it, and energies have no zero-point term. A top is a path's highest saddle, and its barrier counts from the lowest minimum found before it, inside the film. A lowest value is among the few bonds that DFT repeated, and a typical one is a mean over about three near the potential's median. Energies over the free gas include the strain of making room in a cell of fixed volume, which a surface would spare, and which can outweigh the bonds' own energies in a dense film or for a large molecule. At a metal, Y usually ends among several cations, of which M is only one and needn't be the nearest, so a film's different bonds can give much the same products. In a silicate X may have no second Si, so that the reaction there cuts no bridge between two Si. These reactions missed our thin check against measurements: the lowest energies of reaction were about 1.1 eV (530%) too low, the measured ones lay between our lowest and typical ones, and one of three orders was wrong. In small molecules all four functionals put such tops about 0.2 eV (15%) under CCSD(T)'s, so their agreement doesn't bound the error. A typical value is also unsure by about 0.2 eV (11 to 27%), from the choice of bonds. In films with a metal, a harder search moved values by up to 0.4 eV (about half their size), and a large molecule's typical ones by far more."], "members": [{"member": "H₂", "note": "It's over 3 bonds. The potential found a path of this reaction's own at only 15 of 24 random bonds. M and X stay bonded at 1 of them. A doubt at one of them: The path's own end is only 0.10 eV under its top, so the way on to the products' lowest form may pass higher.", "r²SCAN+rVV10": 2.1, "r²SCAN": 2.22, "rev-vdW-DF2": 2.17, "PBE0-D3(BJ)": 1.97}, {"member": "NH₃", "note": "It's over 3 bonds. M and X stay bonded at 3 of them. A doubt at one of them: With the gas taken from the path's start, the film relaxes to a form 0.56 eV over its first, so energies over the bare film may be too high by as much, and the barrier off by as much.", "r²SCAN+rVV10": 2.52, "r²SCAN": 2.84, "rev-vdW-DF2": 2.79, "PBE0-D3(BJ)": 2.3}, {"member": "H₂O", "note": "It's over 3 bonds. The potential found a path of this reaction's own at only 12 of 24 random bonds. M and X stay bonded at 2 of them. A doubt at one of them: The path's own end is only 0.16 eV under its top, so the way on to the products' lowest form may pass higher. A doubt at one of them: The path's own end is only 0.19 eV under its top, so the way on to the products' lowest form may pass higher.", "r²SCAN+rVV10": 1.27, "r²SCAN": 1.55, "rev-vdW-DF2": 1.49, "PBE0-D3(BJ)": 1.29}, {"member": "HF", "note": "Of the 3 typical bonds studied, the molecule falls apart with no barrier once it's put there at 2 and falls apart from a start with the bond already open at 1."}, {"member": "HCl", "note": "Of the 3 typical bonds studied, the molecule falls apart from a start with the bond already open at 1 and falls apart with no barrier once it's put there at 2."}], "agreement": {"margin": 0.1, "all methods": {"on_each_member's_sign": {"agree": 3, "disagree": 0}, "on_each_pair's_order": {"agree": 3, "disagree": 0}}, "r²SCAN against r²SCAN+rVV10": {"on_each_member's_sign": {"agree": 3, "disagree": 0}, "on_each_pair's_order": {"agree": 3, "disagree": 0}, "mean_difference": 0.24, "mean_absolute_difference_as_percent_of_the_mean_size": 12.2, "mean_absolute_difference_in_changes_between_members_as_percent_of_their_mean_size": 16.0}, "rev-vdW-DF2 against r²SCAN+rVV10": {"on_each_member's_sign": {"agree": 3, "disagree": 0}, "on_each_pair's_order": {"agree": 3, "disagree": 0}, "mean_difference": 0.187, "mean_absolute_difference_as_percent_of_the_mean_size": 9.5, "mean_absolute_difference_in_changes_between_members_as_percent_of_their_mean_size": 16.0}, "PBE0-D3(BJ) against r²SCAN+rVV10": {"on_each_member's_sign": {"agree": 3, "disagree": 0}, "on_each_pair's_order": {"agree": 3, "disagree": 0}, "mean_difference": -0.11, "mean_absolute_difference_as_percent_of_the_mean_size": 6.3, "mean_absolute_difference_in_changes_between_members_as_percent_of_their_mean_size": 19.2}}}, {"quantity": "a typical energy of reaction, in eV", "methods_and_checks": ["Plane-wave PAW DFT in VASP 6.6.1, at Γ, in periodic amorphous cells with no surface, which a learned potential quenched or annealed and DFT relaxed. The learned potential PET-MAD searched the bonds, and r²SCAN+rVV10 repeated a few. The other methods are single points at its structures. A molecule H–Y splits across a bond M–X, to give M–Y and X–H. It reacts, with no second one to help it, and energies have no zero-point term. A top is a path's highest saddle, and its barrier counts from the lowest minimum found before it, inside the film. A lowest value is among the few bonds that DFT repeated, and a typical one is a mean over about three near the potential's median. Energies over the free gas include the strain of making room in a cell of fixed volume, which a surface would spare, and which can outweigh the bonds' own energies in a dense film or for a large molecule. At a metal, Y usually ends among several cations, of which M is only one and needn't be the nearest, so a film's different bonds can give much the same products. In a silicate X may have no second Si, so that the reaction there cuts no bridge between two Si. These reactions missed our thin check against measurements: the lowest energies of reaction were about 1.1 eV (530%) too low, the measured ones lay between our lowest and typical ones, and one of three orders was wrong. In small molecules all four functionals put such tops about 0.2 eV (15%) under CCSD(T)'s, so their agreement doesn't bound the error. A typical value is also unsure by about 0.2 eV (11 to 27%), from the choice of bonds. In films with a metal, a harder search moved values by up to 0.4 eV (about half their size), and a large molecule's typical ones by far more."], "members": [{"member": "H₂", "note": "It's over 3 bonds. The potential found a path of this reaction's own at only 15 of 24 random bonds. M and X stay bonded at 1 of them.", "r²SCAN+rVV10": 1.32, "r²SCAN": 1.45, "rev-vdW-DF2": 1.39, "PBE0-D3(BJ)": 1.15}, {"member": "NH₃", "note": "It's over 3 bonds. M and X stay bonded at 3 of them. A doubt at one of them: With the gas taken from the path's start, the film relaxes to a form 0.56 eV over its first, so energies over the bare film may be too high by as much, and the barrier off by as much.", "r²SCAN+rVV10": 1.48, "r²SCAN": 1.81, "rev-vdW-DF2": 1.76, "PBE0-D3(BJ)": 1.26}, {"member": "H₂O", "note": "It's over 3 bonds. The potential found a path of this reaction's own at only 12 of 24 random bonds. M and X stay bonded at 2 of them.", "r²SCAN+rVV10": 0.62, "r²SCAN": 0.9, "rev-vdW-DF2": 0.87, "PBE0-D3(BJ)": 0.62}, {"member": "HF", "note": "It's over 3 bonds. The potential found a path of this reaction's own at only 9 of 24 random bonds. M and X stay bonded at 2 of them. A doubt at one of them: With the gas taken from the path's start, the film relaxes to a form 0.21 eV over its first, so energies over the bare film may be too high by as much.", "r²SCAN+rVV10": -0.51, "r²SCAN": -0.31, "rev-vdW-DF2": -0.11, "PBE0-D3(BJ)": -0.36}, {"member": "HCl", "note": "It's over 3 bonds. The potential found a path of this reaction's own at only 13 of 24 random bonds. M and X stay bonded at 2 of them. A doubt at one of them: With the gas taken from the path's start, the film relaxes to a form 2.13 eV over its first, so energies over the bare film may be too high by as much.", "r²SCAN+rVV10": 1.76, "r²SCAN": 2.15, "rev-vdW-DF2": 1.91, "PBE0-D3(BJ)": 1.55}], "agreement": {"margin": 0.1, "all methods": {"on_each_member's_sign": {"agree": 5, "disagree": 0}, "on_each_pair's_order": {"agree": 10, "disagree": 0}}, "r²SCAN against r²SCAN+rVV10": {"on_each_member's_sign": {"agree": 5, "disagree": 0}, "on_each_pair's_order": {"agree": 10, "disagree": 0}, "mean_difference": 0.266, "mean_absolute_difference_as_percent_of_the_mean_size": 23.4, "mean_absolute_difference_in_changes_between_members_as_percent_of_their_mean_size": 12.0}, "rev-vdW-DF2 against r²SCAN+rVV10": {"on_each_member's_sign": {"agree": 5, "disagree": 0}, "on_each_pair's_order": {"agree": 10, "disagree": 0}, "mean_difference": 0.23, "mean_absolute_difference_as_percent_of_the_mean_size": 20.2, "mean_absolute_difference_in_changes_between_members_as_percent_of_their_mean_size": 14.6}, "PBE0-D3(BJ) against r²SCAN+rVV10": {"on_each_member's_sign": {"agree": 5, "disagree": 0}, "on_each_pair's_order": {"agree": 10, "disagree": 0}, "mean_difference": -0.09, "mean_absolute_difference_as_percent_of_the_mean_size": 13.2, "mean_absolute_difference_in_changes_between_members_as_percent_of_their_mean_size": 17.6}}}]}